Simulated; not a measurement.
{"formula": "Zn3Ni4Sb2O12", "space_group": "C2/c", "property": "Mössbauer parameters", "of": {"nucleus": "121Sb"}, "method": {"name": "r²SCAN", "program": "dft", "known_error": "In our tests its isomer shifts missed 16 measured ones by 0.5 mm/s on average, and its quadrupole couplings missed 83 measured ones of various elements, three of them Sb's, by 10% in the median."}, "notes": ["The parameters are for atoms at rest. Velocities are for the γ ray of 37.13 keV. They are calculated without the U, on the structure and in the magnetic order that r²SCAN+U gave. The coupling is eQVzz, for the ground level's tabulated quadrupole moment Q of −543 mb (Stone, IAEA, INDC(NDS)-0833, 2021).", "The hyperfine field rests on the calculated magnetic order, leaves out its orbital and dipolar parts, and isn't given as a value. At Sb in Pd₂MnSb it was 15% too large (Phys. Rev. C 13, OSTI 7362589).", "The isomer shift is against InSb, from the density at the nucleus by a straight line that is fitted to the measured shifts of 16 sites. In our tests that line put InSb itself at +0.47 mm/s, and not at zero. How well it ranks similar crystals hasn't been tested.", "Spin–orbit coupling is left out, which can move the gradients at and beside Sb. In our tests it moved some heavy elements' by next to nothing, and Bi's in Bi₂Se₃ by over half.", "The gradients are those of the magnetic state, whose order, uneven filling of the orbitals or slight distortion can give a site a gradient or an asymmetry that the structure's symmetry forbids.", "The remaining notes are on the crystal's structure and ground state.", "In our tests on oxides of divalent Mn or Ni, the gap in r²SCAN with a U was mostly too narrow, by up to 1.8 eV.", "r²SCAN+U can choose the wrong magnetic order, or give one to a crystal that really has none."], "values": {"sites": {"Sb": {"isomer_shift_mm_per_s": 7.01, "quadrupole_coupling_mm_per_s": 2.9, "Vzz_1e21_V_per_m2": -6.61, "asymmetry": 0.24, "Vzz_axis": "towards a neighbouring O", "contact_hyperfine_field_T": null}}}, "structure": {"cell": {"a": 8.542, "b": 8.547, "c": 13.334, "beta": 107.25}, "sites": [["Zn", "4e", 0, 0.8615, 0.25], ["Zn", "8f", 0.1568, 0.3587, 0.5759], ["Ni", "4a", 0, 0, 0], ["Ni", "4c", 0.25, 0.25, 0], ["Ni", "8f", 0.08, 0.2428, 0.1631], ["Sb", "8f", 0.1734, 0.4946, 0.3368], ["O", "8f", 0.0175, 0.2342, 0.0072], ["O", "8f", 0.0737, 0.4929, 0.1752], ["O", "8f", 0.0981, 0.0011, 0.1672], ["O", "8f", 0.1575, 0.2643, 0.328], ["O", "8f", 0.1762, 0.2743, 0.8362], ["O", "8f", 0.2471, 0.4975, 0.9909]], "relaxed_in": "r²SCAN+U (U = 2.4 eV on Ni)", "starting_structure": "a calculated one from the Materials Project"}, "ground_state": {"method": "r²SCAN+U", "program": "dft", "energy_above_hull_meV_per_atom": 0, "magnetic_order": "antiferromagnetic"}, "notes_on_the_results": {"notes": ["At Sb the calculation gives a contact hyperfine field of size 8.3 T.", "By Löwdin's projections, Sb's valence shell holds 1.04 s and 1.81 p electrons, of which the p orbital along the axis of Vzz holds 0.61 electrons, and the two across it 0.60 each on average. These counts move charge from anions to cations, so they compare only between sites with like neighbours, and to about 0.03 electron. In our tests an imbalance of under 0.2 electron followed the gradient poorly. In a few test crystals an s electron was worth about −19 mm/s of shift, and a p electron +1."]}, "run_times": {"this_property": ["r²SCAN single point, 2 runs (42 atoms, spin-polarised): 17 s (24 k-points) and 64 s (96 k-points) on 16 vCPUs (AMD EPYC).", "r²SCAN single point with electric field gradients (42 atoms, 96 k-points, spin-polarised): 2.6 min on 16 vCPUs (AMD EPYC).", "r²SCAN single point (42 atoms, 96 k-points, spin-polarised): 3.0 min on 16 vCPUs (AMD EPYC).", "Together these used 1.9 vCPU-hours."]}}